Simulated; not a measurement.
{"formula": "Zr6CuAl", "space_group": "I4/mmm", "property": "orbital make-up of the electronic states", "method": {"name": "r²SCAN, with Löwdin's projections of the states", "program": "our DFT code", "known_error": "In our tests on 61 crystals, our DFT code and VASP agreed within 0.05 eV on a centre and 1 point on a share nine times in ten, but another choice of orbitals often changes a share by 10 to 60% of itself, and typically moves a centre by 0.1 eV, or by 0.3 for an early metal's d and 0.7 for a metal's p."}, "notes": ["Our DFT code projects the states on free atoms' orbitals, made orthogonal by Löwdin's method, and our own script averages over energy, so counts and shares are approximate.", "A shell's centre is the mean energy of the middle 80% of its filled states, over all its element's atoms, and its marks are the means around their 10% and 90% points. Its count includes its share of the bonds, so a formally empty shell has one too.", "Energies are from the Fermi level, and states are counted down to −12 eV, or −17 for Zr 4d and Al 3p. A shell may have gaps between its marks, so its centre is a mean and needn't be a level. Weight in a distant band can pull a mark far out, and the centre too.", "Densities of states are of both spins, and are converged to about 5%, except beside narrow peaks and in dips. Those at the Fermi level are averaged over about 0.1 eV, so beside a steep edge they take in its tail.", "The rest of the states lies in shells that aren't named, such as most elements' outer s, or in no orbital, as between the atoms. Most metals' empty p shells aren't projected on, so their neighbours' counts and shares take in part of that weight."], "values": {"filled_shells": {"Zr 4d": {"electrons_per_atom": 3.1, "centre_eV": -1.53, "lower_mark_eV": -3.4, "upper_mark_eV": -0.3}, "Cu 3d": {"electrons_per_atom": 9.7, "centre_eV": -3.14, "lower_mark_eV": -3.5, "upper_mark_eV": -2.1}, "Al 3p": {"electrons_per_atom": 2.5, "centre_eV": -2.4, "lower_mark_eV": -4.5, "upper_mark_eV": -0.4}}, "states_at_the_fermi_level_per_eV_per_atom": 0.99, "mean_states_per_eV_per_atom_in_ranges_from_the_fermi_level": {"−1.5 to 0 eV": 1.05, "−0.3 to 0 eV": 0.91, "0 to 0.3 eV": 1.04, "0 to 1.5 eV": 1.13}, "shares_at_the_fermi_level_percent": {"Zr 4d": 73, "Al 3p": 8, "Cu 3d": 2, "the rest": 17}, "states_at_the_fermi_level_per_eV_per_atom_of_its_element": {"Zr 4d": 0.96, "Cu 3d": 0.16, "Al 3p": 0.63}}, "structure": {"cell": {"a": 4.561, "c": 16.176}, "sites": [["Zr", "4e", 0, 0, 0.2496], ["Zr", "8g", 0, 0.5, 0.1123], ["Cu", "2a", 0, 0, 0], ["Al", "2b", 0, 0, 0.5]], "relaxed_in": "r²SCAN", "starting_structure": "a calculated one from the Alexandria database"}, "ground_state": {"method": "r²SCAN", "program": "our DFT code", "energy_above_hull_meV_per_atom": 91, "magnetic_order": "none"}, "notes_on_the_results": {"notes": ["Within 1.5 eV of the Fermi level the density of states, per eV and atom and averaged over about 0.1 eV, is highest (1.76) at +1.30 eV. Within 1.5 eV of the Fermi level it is lowest (0.86) at +0.70 eV."]}, "run_times": {"this_property": ["Our DFT code, r²SCAN single point with density of states (8 atoms, 8×8×8 k-mesh, 15×15×15 k-mesh for the density of states): 19 s on 16 vCPUs (AMD EPYC)."]}}